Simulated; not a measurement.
{"formula": "Sc3Pd5Ag", "space_group": "P6_3/mcm", "property": "electric field gradients and quadrupole couplings", "method": {"name": "r²SCAN", "program": "our DFT code", "known_error": "In our tests on 74 crystals, 83 quadrupole couplings of various elements lay typically 10% from the measured ones, and within 25% four times in five, though small ones can be far off."}, "notes": ["The gradients are for atoms at rest. Vzz is the tensor's principal value of largest size. A coupling is the size of eQVzz/h, for the isotope's tabulated quadrupole moment Q (Stone, IAEA, INDC(NDS)-0833, 2021). A site's number counts its element's sites in the structure's order."], "caution": "Some of these results are doubtful; see the notes after them.", "structure": {"cell": {"a": 7.981, "c": 5.518}, "sites": [["Sc", "6g", 0.3566, 0, 0.25], ["Pd", "4d", "1/3", "2/3", 0], ["Pd", "6g", 0.6832, 0, 0.25], ["Ag", "2b", 0, 0, 0]], "relaxed_in": "r²SCAN", "starting_structure": "a calculated one from the Alexandria database"}, "values": {"sites": {"Sc": {"Vzz_1e21_V_per_m2": 1.85, "asymmetry": 0.5, "Vzz_axis": "along c (towards a neighbouring Pd)", "isotope": "45Sc", "quadrupole_coupling_size_MHz": 9.84, "highest_NQR_line_MHz": 2.05}, "Pd1": {"Vzz_1e21_V_per_m2": -7.53, "asymmetry": 0.0, "isotope": "105Pd", "quadrupole_coupling_size_MHz": 120, "highest_NQR_line_MHz": 36.0}, "Pd2": {"Vzz_1e21_V_per_m2": 5.93, "asymmetry": 0.31, "isotope": "105Pd", "quadrupole_coupling_size_MHz": 94.6, "highest_NQR_line_MHz": 27.9}, "Ag": {"Vzz_1e21_V_per_m2": -1.94, "asymmetry": 0.0}}}, "ground_state": {"method": "r²SCAN", "program": "our DFT code", "energy_above_hull_meV_per_atom": 35, "magnetic_order": "none"}, "notes_on_the_results": {"notes": ["The gradient at Pd1 and Pd2 is what is left of large parts that cancel. In our repeats of gradients over 0.3 × 10²¹ V/m² that passed our other checks, our DFT code's and VASP's sizes differed by over a quarter at 3 of 36 sites of Pd and 12 of 55 of Pt.", "At Pd1, Pd2 and Ag, a coarser mesh of k-points may change the gradient by up to a quarter, or by 0.04 × 10²¹ V/m² where it is small."]}, "run_times": {"this_property": ["Our DFT code, r²SCAN single point with electric field gradients, 2 runs (18 atoms): 7 s (441 k-points) and 27 s (768 k-points) on 16 vCPUs."]}}